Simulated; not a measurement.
{"formula": "LiMnS2", "space_group": "Pnnm", "property": "magnetic ground state among collinear orders", "method": {"name": "r²SCAN", "program": "dft", "known_error": "On insulators without a U in our tests, it told rightly whether a magnet has a net moment or is an antiferromagnet in 124 of 135, missed measured ordered moments by 0.4 μB on average, and gave an order to 9 of 22 that really have none. Its competing phases and elements may have used any of our builds. Put on one zero, their energies agreed within 0.13 meV per atom in nine of ten, but about one magnetic run in fifty ended in another state."}, "notes": ["The moments are spins alone, and a site's is that within a sphere whose radius is about 0.4 of its atom's shortest bond."], "caution": "Some of these results are doubtful; see the notes after them.", "structure": {"cell": {"a": 6.028, "b": 6.381, "c": 3.382}, "sites": [["Li", "2a", 0, 0, 0], ["Mn", "2d", 0, 0.5, 0.5], ["S", "4g", 0.212, 0.3425, 0]], "relaxed_in": "r²SCAN", "starting_structure": "a calculated one, made by putting other elements into a structure from the Materials Project or the Crystallography Open Database and relaxing it with the learned potential PET-OMat"}, "values": {"magnetic_order": "antiferromagnetic", "kind_of_order_is_decided_in_this_method": true, "net_moment_μB_per_formula_unit": 0.0, "site_moments_μB": {"Mn": [3.6, -3.6]}, "list_of_orders": [{"order": "the ground state's order (spins opposed in all of the Mn–Mn pairs at 3.41 Å, half at 4.71 Å, all at 6.03 Å and all at 6.39 Å)", "energy_meV_per_magnetic_atom": -16.5}, {"order": "spins opposed in all of the Mn–Mn pairs at 3.41 Å, half at 4.71 Å, none at 6.03 Å and none at 6.39 Å", "energy_meV_per_magnetic_atom": -14.6}, {"order": "spins opposed in all of the Mn–Mn pairs at 3.41 Å, half at 4.71 Å, half at 6.03 Å and all at 6.39 Å", "energy_meV_per_magnetic_atom": -9.4}, {"order": "spins opposed in half of the Mn–Mn pairs at 3.41 Å, 1/4 at 4.71 Å, none at 6.03 Å and none at 6.39 Å", "energy_meV_per_magnetic_atom": -6.9}, {"order": "parallel spins", "energy_meV_per_magnetic_atom": 0}]}, "ground_state": {"method": "r²SCAN", "program": "dft", "energy_above_hull_meV_per_atom": 0}, "notes_on_the_results": {"notes": ["By their coarse meshes of k-points, the list's energies can be several meV off.", "Spins are opposed in all of the Mn–Mn pairs at 3.38 Å and in half at 4.70 Å. The spins form (111) layers 1.3 Å apart, two up and two down.", "This is the lowest state found from 13 collinear starts. The list's distances and energies, per Mn, are from rougher runs with fewer k-points, on the structure relaxed from parallel spins. With the two compared states relaxed and with the full k-points, this state lies 19.8 meV per Mn below parallel spins. The list leaves out further states, from −5.1 up.", "Without a U, the gap in r²SCAN of a compound with moments on an open d shell can be several times too narrow."]}}